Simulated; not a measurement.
{"material": "CoPt₃ on 4H-SiC(0001)", "family": "contacts to silicon carbide", "design": {"semiconductor": "4H-SiC", "face": "(0001)", "contact": "CoPt3"}, "name": "CoPt₃ on 4H-SiC(0001)", "semiconductor": "4H-SiC", "semiconductor_face": "(0001)", "contact": "CoPt3", "contact_structure": "relaxed from COD 1524398", "contact_space_group": "Pm-3m", "spin": "collinear, started from parallel moments", "terminating_element": null, "segregated_element": null, "method": "Periodic cells of alternating semiconductor and contact, each with two interfaces and its own orientation of the contact, which takes the strain. The learned potential PET-MAD chose each cell's endings and arrangement. Our DFT code then relaxed all but the semiconductor's middle in r²SCAN (PAW, 480 eV). A barrier joins r²SCAN's Fermi level to the bulk's HSE06 band edges through the electrostatic potential in that middle, with spin–orbit coupling in the valence edge. It is the named face's, and the interface energy is the mean of that face's and the opposite one's. The interface energy is against the bulk semiconductor and the strained contact, whose strain energy is r²SCAN's, at the chemical potentials given, which are in the middle of any range that is left free, and against the pure element for any added atoms. What any stress in that crystal adds to their difference is taken out. The comparison with measurements doesn't test that strain energy. The interface energy with no reservoir has each cell at the potentials that favour it least, of those that the two crystals allow. A relaxation has settled once its forces are under 0.12 eV/Å and the next step promises under 0.03 eV, or once they are under 0.35 eV/Å and two steps have gained under 0.03 eV.", "check_against_measurements": {"summary": "This method failed its comparison with measurements on such contacts. Against 8 published barriers of cleanly laid or reacted contacts on bare 6H-SiC, it was 0.39 eV off (root mean square), and 0.18 eV too high on average. Seven more, on oxygen-covered 3C-SiC, were 0.71 eV too low. Over all 15, the difference between two contacts was 0.51 eV off, which is worse than the 0.41 eV of predicting none, and had the right sign in only 12 of 23 pairs that differ by 0.2 eV or more. Most compounds, and interface energies, are unchecked. The calculated gaps are 0.11 to 0.14 eV under the measured ones in Hara's thesis (Kyoto University). So these values are this method's, and aren't known to be a real contact's.", "properties": {}}, "notes": ["on this polar face the barrier is rough, as the potential's slope in the semiconductor's middle is followed in a straight line to the face", "every interface is clean and at 0 K; the search lets the outer 3 to 4 Å of each crystal mix, which for a reactive metal can take up most or all of the contact, as that may be only 11 Å thick", "the search is short and can miss the lowest arrangement, and the barriers have no image lowering or band bending", "the k-mesh is shifted to leave out the zone's centre, so states at a band's very edge aren't sampled; a negative barrier means that the Fermi level lies in the band, and its size is rough", "VASP supplied the band edges' small steps from the k-mesh to the true extrema, and the spin–orbit shift", "the search could add or remove outer atoms, so the element that meets the contact needn't be the one that usually ends this face"], "caution": "Some of these results are doubtful; see the notes after them.", "electron_barrier_eV": 1.98, "hole_barrier_eV": 1.16, "hse06_band_gap_eV": 3.14, "interface_energy_J_per_m2": -0.54, "interface_energy_with_no_reservoir_J_per_m2": 0.22, "values_are": "means over the cells", "cells_without_a_result": 0, "barrier_standard_error_eV": 0.27, "barrier_standard_error_is": "from the 0.27 eV by which such a contact's cells usually scatter", "chemical_potentials_against_the_elements_eV": {"Si": -0.36, "C": -0.36, "Co": -0.28, "Pt": -0.09}, "cells": [{"contact_face": "(111)", "contact_strains_percent": [-2.7, -2.7], "area_angstrom2": 24.6, "formula": "C24Co5Pt17Si30", "electron_barrier_eV": 1.98, "hole_barrier_eV": 1.16, "interface_energy_J_per_m2": -0.54, "rough_electron_barrier_at_the_opposite_face_eV": 1.14, "k_mesh": [6, 6, 1], "largest_force_eV_per_angstrom": 0.089, "relaxation_settled": true, "thickest_mixed_layer_angstrom": 4.1, "contact_atoms": 22, "contact_atoms_over_3.6_angstrom_from_the_semiconductors": 5, "structure_from_the_learned_potential": {"lattice_angstrom": [[0.0, 5.327, 0.0], [-4.614, -2.664, 0.0], [1.995, 2.936, 36.789]], "species": ["Si", "Co", "Pt", "Pt", "Si", "Pt", "Pt", "Co", "Pt", "Si", "Si", "Si", "C", "C", "C", "Si", "Si", "Si", "C", "C", "C", "Si", "Si", "Si", "C", "C", "C", "Si", "Si", "Si", "C", "C", "C", "Si", "Si", "Si", "C", "C", "C", "Si", "Si", "Si", "C", "C", "C", "Si", "Si", "Si", "C", "C", "C", "Si", "Si", "Si", "C", "C", "C", "Si", "Si", "Si", "Pt", "Pt", "Pt", "Si", "Pt", "Pt", "Pt", "Co", "Pt", "Pt", "Pt", "Co", "Pt", "Pt", "Pt", "Co"], "cartesian_positions_angstrom": [[-0.839, 2.399, -15.158], [-3.178, -0.278, -14.902], [-3.236, 2.415, -14.771], [-1.399, 0.864, -13.408], [-2.355, 3.842, -13.128], [-0.04, 3.49, -13.051], [-4.591, -2.356, -11.165], [-1.858, 2.477, -11.173], [-2.798, -0.161, -11.133], [-0.083, 2.106, -9.747], [-1.268, 4.183, -9.748], [-3.261, 1.689, -9.713], [-0.004, 1.79, -7.878], [-1.524, 4.426, -7.88], [-3.088, 1.773, -7.851], [-1.535, 0.882, -7.266], [-3.077, -1.769, -7.261], [-4.615, 0.886, -7.201], [-1.536, 0.886, -5.365], [-3.075, -1.774, -5.362], [-4.614, 0.886, -5.327], [-4.614, -0.893, -4.719], [-1.54, 4.441, -4.719], [-3.072, 1.777, -4.721], [-4.614, -0.888, -2.836], [-1.538, 4.44, -2.836], [-3.076, 1.776, -2.836], [-3.076, 0.0, -2.205], [0.0, 0.0, -2.205], [-1.538, 2.664, -2.205], [-3.076, 0.0, -0.312], [0.0, 0.0, -0.312], [-1.538, 2.664, -0.312], [-4.614, -0.888, 0.312], [-1.538, 4.44, 0.312], [-3.076, 1.776, 0.312], [-4.614, -0.888, 2.199], [-1.538, 4.44, 2.199], [-3.076, 1.776, 2.199], [-1.538, 0.888, 2.83], [-3.076, -1.776, 2.83], [-4.614, 0.888, 2.83], [-1.539, 0.89, 4.722], [-3.073, -1.774, 4.722], [-4.613, 0.887, 4.722], [-4.612, -0.893, 5.351], [-1.533, 4.443, 5.352], [-3.08, 1.779, 5.352], [-1.53, 4.448, 7.237], [-4.613, -0.895, 7.236], [-3.085, 1.783, 7.237], [-1.538, 2.666, 7.854], [-3.076, 0.003, 7.86], [-4.614, 2.667, 7.912], [-1.539, 2.668, 9.719], [-3.076, 0.004, 9.734], [-4.614, 2.666, 9.853], [-3.031, 1.761, 10.421], [-0.006, 1.827, 10.418], [-1.576, 4.414, 10.421], [-2.627, 1.525, 12.725], [-0.006, 2.297, 12.718], [-1.986, 4.182, 12.726], [-4.613, 2.67, 13.282], [-3.795, -1.326, 15.233], [-3.874, 1.306, 15.236], [-1.559, 0.06, 15.221], [-1.546, 2.676, 15.287], [-3.126, 2.672, 17.558], [-0.818, 1.36, 17.494], [-0.83, 4.013, 17.496], [-3.113, 0.02, 17.611], [-4.65, 0.026, 19.767], [-2.379, 4.028, 19.871], [-2.371, 1.341, 19.897], [-4.7, 2.692, 19.666]]}, "structure_relaxed_in_r2scan": {"lattice_angstrom": [[0.0, 5.327, 0.0], [-4.614, -2.664, 0.0], [2.18, 2.9, 36.967]], "species": ["Si", "Co", "Pt", "Pt", "Si", "Pt", "Pt", "Co", "Pt", "Si", "Si", "Si", "C", "C", "C", "Si", "Si", "Si", "C", "C", "C", "Si", "Si", "Si", "C", "C", "C", "Si", "Si", "Si", "C", "C", "C", "Si", "Si", "Si", "C", "C", "C", "Si", "Si", "Si", "C", "C", "C", "Si", "Si", "Si", "C", "C", "C", "Si", "Si", "Si", "C", "C", "C", "Si", "Si", "Si", "Pt", "Pt", "Pt", "Si", "Pt", "Pt", "Pt", "Co", "Pt", "Pt", "Pt", "Co", "Pt", "Pt", "Pt", "Co"], "cartesian_positions_angstrom": [[-0.965, 2.414, -15.201], [-3.205, -0.146, -15.028], [-3.341, 2.552, -14.787], [-1.455, 0.932, -13.421], [-2.328, 3.958, -13.189], [-0.06, 3.426, -13.097], [-4.557, -2.356, -11.198], [-1.838, 2.422, -11.22], [-2.77, -0.174, -11.146], [-0.047, 2.109, -9.738], [-1.228, 4.183, -9.736], [-3.302, 1.644, -9.71], [0.009, 1.78, -7.876], [-1.513, 4.421, -7.877], [-3.073, 1.766, -7.854], [-1.524, 0.876, -7.264], [-3.065, -1.779, -7.262], [-4.604, 0.879, -7.193], [-1.532, 0.882, -5.361], [-3.071, -1.778, -5.36], [-4.609, 0.882, -5.323], [-4.609, -0.897, -4.719], [-1.537, 4.438, -4.719], [-3.067, 1.774, -4.721], [-4.614, -0.888, -2.836], [-1.538, 4.44, -2.836], [-3.076, 1.776, -2.836], [-3.076, 0.0, -2.205], [0.0, 0.0, -2.205], [-1.538, 2.664, -2.205], [-3.076, 0.0, -0.312], [0.0, 0.0, -0.312], [-1.538, 2.664, -0.312], [-4.614, -0.888, 0.312], [-1.538, 4.44, 0.312], [-3.076, 1.776, 0.312], [-4.614, -0.888, 2.199], [-1.538, 4.44, 2.199], [-3.076, 1.776, 2.199], [-1.538, 0.888, 2.83], [-3.076, -1.776, 2.83], [-4.614, 0.888, 2.83], [-1.54, 0.889, 4.72], [-3.073, -1.775, 4.72], [-4.614, 0.886, 4.72], [-4.613, -0.893, 5.348], [-1.534, 4.443, 5.349], [-3.081, 1.778, 5.349], [-1.531, 4.444, 7.233], [-4.613, -0.897, 7.232], [-3.083, 1.778, 7.233], [-1.538, 2.663, 7.847], [-3.076, -0.001, 7.854], [-4.613, 2.664, 7.904], [-1.538, 2.662, 9.712], [-3.077, -0.001, 9.732], [-4.614, 2.664, 9.848], [-3.035, 1.76, 10.411], [-0.009, 1.82, 10.412], [-1.572, 4.411, 10.407], [-2.636, 1.51, 12.715], [0.0, 2.278, 12.721], [-1.987, 4.169, 12.707], [-4.618, 2.657, 13.24], [-3.794, -1.337, 15.259], [-3.889, 1.308, 15.251], [-1.568, 0.072, 15.203], [-1.551, 2.679, 15.198], [-3.143, 2.669, 17.605], [-0.838, 1.361, 17.509], [-0.86, 4.027, 17.501], [-3.116, 0.016, 17.574], [-4.649, 0.049, 19.72], [-2.399, 4.03, 19.994], [-2.375, 1.364, 19.998], [-4.716, 2.7, 19.72]]}}], "notes_on_the_results": {"notes": ["in its cell the two crystals have mixed, so the interface isn't abrupt: the barrier there is that of the mixed layer found, and not of the contact's own crystal and face, and the interface energy includes the heat of that reaction, as far as this thin cell and short search let it go", "the search could add or remove atoms at the chemical potentials given, as if from a reservoir, and the interface energy includes what that gained; had the two crystals been their only source, with pure elements left over, the same cells would give 0.22 J/m², or less if those elements reacted in turn", "the learned potential has no spin; in r²SCAN the moments were started parallel, and some may have turned over; no other start was tried, though another order may lie lower, and the real crystal may be antiferromagnetic or nonmagnetic"]}, "run_times": ["structure search with the learned potential PET-MAD, 3 runs (76 to 251 atoms): 451 to 1,230 s each on 16 vCPUs (AMD EPYC).", "r²SCAN relaxation in our DFT code (76 atoms): 314 s on 16 vCPUs (Intel Xeon).", "r²SCAN single point in our DFT code (76 atoms): 792 s on 16 vCPUs (Intel Xeon).", "r²SCAN relaxation of the bulk contact, strained and unstrained, in our DFT code (4 atoms): 59 s on 4 vCPUs (AMD EPYC)."]}